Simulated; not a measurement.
{"formula": "Ga4SnSb2Se", "space_group": "I-42m", "property": "point defect", "of": {"defect": "Si on Ga's site"}, "method": {"name": "HSE06 supercell at one k-point, with the atoms held where r²SCAN+rVV10 left them after a search in PBEsol, and corrected for its size", "program": "VASP 6.6.1, with our DFT code for the band gap and the permittivities, and pydefect 0.10.1 for the correction", "known_error": "Twenty donors' levels were 0.13 eV from measured ones on average, but the eight deeper than 0.1 eV were 0.3 off and the worst 1.2."}, "notes": ["Charges from +1 to −1 were calculated, in a supercell of 48 atoms whose images lie 11.3 Å apart. There, at one mean-value k-point, away from Γ, VASP relaxed eight defect structures with PBEsol, and then, with r²SCAN+rVV10, the best at each charge that the defect held. A relaxation stops, often at its first step in the second functional, once it is predicted to gain under 4 meV more in the first or 8 meV in the second, and that gain is counted. One that runs out of steps may have up to 50 meV left. The size correction (after Kumagai and Oba) uses a static permittivity of 16.0 to 17.5 by axis, from our DFT code's perturbation theory with r²SCAN. That functional gives this crystal a direct gap of only 0.35 eV, so the permittivity is a rough one, from a coarse k-mesh that avoids the points of high symmetry.", "A shallow level's depth isn't the hybrid's own, since the model takes its mass and permittivity from the study in r²SCAN.", "The remaining notes are on the crystal's structure and ground state.", "The ground state's two gaps alone don't show whether spin–orbit coupling has inverted the bands.", "With spin–orbit coupling a gap in r²SCAN+rVV10 is usually too narrow, unless the bands are inverted, so it needn't be nearer the real one than the gap without."], "caution": "Some of these results are doubtful; see the notes after them.", "structure": {"cell": {"a": 6.032, "c": 12.081}, "sites": [["Ga", "8i", 0.2473, 0.2473, 0.3778], ["Sn", "2a", 0, 0, 0], ["Sb", "4d", 0, 0.5, 0.25], ["Se", "2b", 0, 0, 0.5]], "relaxed_in": "r²SCAN+rVV10", "starting_structure": "a calculated one from the Alexandria database"}, "values": {"host_band_gap_eV": 0.67, "stable_charges": [1, 0], "further_charges_may_be_stable": true, "transition_levels": [{"charges": "+1/0", "above_valence_band_eV": 0.67, "below_conduction_band_eV": 0.0, "kind": "shallow donor"}]}, "ground_state": {"method": "r²SCAN+rVV10", "program": "our DFT code", "energy_above_hull_meV_per_atom": 47, "magnetic_order": "none"}, "notes_on_the_results": {"notes": ["VASP then ran HSE06 on two of the defect's structures and on the perfect cell, with the atoms held. Those are the states that were stable in r²SCAN or might become so, and the hybrid hasn't tested any other charge. The valence-band top is the perfect cell's highest level, moved by r²SCAN's step from its k-point to the true top, and the gap of 0.7 eV is HSE06's by our DFT code. These values leave out spin–orbit coupling, which narrows the ground state's gap by 0.12 eV.", "As the Fermi level rises through the gap, the defect's charge goes from +1 to 0. (+1/0) is shallow: no deeper state of its electron was found, and a hydrogen-like model with a calculated band mass of 0.061 free-electron masses binds it by under 0.01 eV. No negative state was found to be stable in the gap.", "Counting from the valence-band top, the study from r²SCAN+rVV10's energies, in the same gap, has (+1/0) shallow, under 0.01 eV from the conduction-band bottom by a hydrogen-like model.", "At a charge of +1, it has 1 Se at 2.45 Å, 2 Sb at 2.60 Å and 1 Sn at 2.62 Å, where Ga had 1 Se at 2.57 Å, 1 Sn at 2.61 Å and 2 Sb at 2.63 Å.", "At a charge of −1 the extra electrons spread widely from each of the search's usual starting structures that settled in PBEsol, whose conduction band lies too low. So three distorted starting structures were relaxed again at a k-point where that band lies 0.59 eV higher. The lowest structure that kept those electrons localised gave no such state back at the usual k-point, with its atoms held. A DX centre isn't ruled out.", "With so narrow a gap in r²SCAN the bands are far from parabolic, so the band mass is rough, and so is a shallow level's depth. Only the nearest neighbours are listed, so longer bonds may be left out.", "The remaining notes are on the crystal's structure and ground state.", "In r²SCAN+rVV10, a gap as narrow as this crystal's is often half the real one, or less."]}, "run_times": {"this_property": ["Our DFT code, r²SCAN single point, 2 runs (8 atoms): 7 s (75 k-points) and 12 s (200 k-points) on 4 vCPUs (AMD EPYC).", "Our DFT code, r²SCAN single point with band energies, 4 runs (8 atoms, 5×5×5 k-mesh): from 6 s (bands at 4 k-points) to 19 s (bands at 70 k-points) on 4 vCPUs, summing to 44 s.", "Our DFT code, HSE06 single point with band energies (8 atoms, 75 k-points, bands at 2 k-points): 41 s on 16 vCPUs (AMD EPYC).", "Our DFT code, r²SCAN DFPT permittivity and Born charges with their ground state (8 atoms, 75 k-points): 9.6 min on 4 vCPUs (AMD EPYC 9R45).", "Our DFT code, r²SCAN DFPT Γ-point phonons with their ground state (8 atoms, 75 k-points): 12 min on 16 vCPUs (AMD EPYC).", "pydefect, finite-size charge corrections, 10 runs: 2 to 4 s each on 4 vCPUs, summing to 25 s.", "Its runs, timed or not, include those on the perfect crystal, and the semilocal search for the defect's structures."]}}